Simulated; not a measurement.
{"formula": "AgCuCdSiSe4", "space_group": "I-4", "property": "point defect", "of": {"defect": "Al on Si's site"}, "method": {"name": "HSE06 supercell at one k-point, with the atoms held where r²SCAN left them after a search in PBEsol, and corrected for its size", "program": "VASP 6.6.1, with our DFT code for the band gap and the permittivities, and pydefect 0.10.1 for the correction"}, "notes": ["Charges from +1 to −1 were calculated, in a supercell of 48 atoms whose images lie 10.8 Å apart. There, at one mean-value k-point, away from Γ, VASP relaxed eight defect structures with PBEsol, and then, with r²SCAN, the best at each charge that the defect held. A relaxation stops, often at its first step in the second functional, once it is predicted to gain under 4 meV more in the first or 8 meV in the second, and that gain is counted. One that runs out of steps may have up to 50 meV left. The size correction (after Kumagai and Oba) uses a static permittivity of 10.1 to 11.6 by axis.", "Only the nearest neighbours are listed, so longer bonds may be left out.", "The remaining notes are on the crystal's structure and ground state.", "r²SCAN puts Cu's and Ag's filled d levels too high, so such a compound's gap is typically 0.6 to 1.1 eV too narrow, and can close."], "caution": "Some of these results are doubtful; see the notes after them.", "structure": {"cell": {"a": 5.832, "c": 11.269}, "sites": [["Ag", "2a", 0, 0, 0], ["Cu", "2b", 0, 0, 0.5], ["Cd", "2c", 0, 0.5, 0.25], ["Si", "2d", 0, 0.5, 0.75], ["Se", "8g", 0.2054, 0.2622, 0.6265]], "relaxed_in": "r²SCAN", "starting_structure": "a calculated one from the Open Quantum Materials Database"}, "values": {"host_band_gap_eV": 1.37, "stable_charges": [0, -1], "transition_levels": [{"charges": "0/-1", "above_valence_band_eV": null, "below_conduction_band_eV": null}]}, "ground_state": {"method": "r²SCAN", "program": "our DFT code", "energy_above_hull_meV_per_atom": 12, "magnetic_order": "none"}, "notes_on_the_results": {"notes": ["VASP then ran HSE06 on two of the defect's structures and on the perfect cell, with the atoms held. Those are the states that were stable in r²SCAN or might become so, and the hybrid hasn't tested any other charge. The valence-band top is the perfect cell's highest level, moved by r²SCAN's step from its k-point to the true top, and the gap of 1.4 eV is HSE06's by our DFT code.", "A carrier is widely spread in the hybrid. In so small a cell its exchange with itself and the size correction then make its level too deep, so that isn't settled. In our tests such acceptors came out 0.15 to 0.35 eV deeper than measured.", "As the Fermi level rises through the gap, the defect's charge goes from 0 to −1. (0/−1) isn't settled, and came out 0.27 eV above the valence-band top and 1.11 eV below the conduction-band bottom. No positive state was found to be stable in the gap.", "Counting from the valence-band top, the study from r²SCAN's energies, in the same gap, has (0/−1) at 0.12 eV.", "At a charge of −1, it has 4 Se at 2.38 Å, where Si had 4 Se at 2.30 Å. At a charge of 0, with one unpaired electron and 42% of the atoms' spin on three Cu and three Se, it has 4 Se at 2.39 Å, where Si had 4 Se at 2.30 Å.", "At a charge of 0 a carrier has a wide orbital, which in so small a cell gains up to 0.11 eV too much by exchange with itself, so it may be bound that much less."], "on_the_method": {"known_error": "Only two deep acceptors' levels were checked, which were 0.06 and 0.13 eV deeper than measured."}}, "run_times": {"this_property": ["Our DFT code, r²SCAN single point (8 atoms, 4×4×4 k-mesh): 8 s on 4 vCPUs (AMD EPYC).", "Our DFT code, HSE06 single point with band energies (8 atoms, 75 k-points, bands at 1 k-point): 58 s on 16 vCPUs (AMD EPYC).", "Our DFT code, r²SCAN single point with band energies (8 atoms, 5×5×5 k-mesh, bands at 4 k-points): 15 s on 4 vCPUs (AMD EPYC).", "Our DFT code, r²SCAN DFPT Γ-point phonons, permittivity and Born charges with their ground state (8 atoms, 200 k-points, further k-points of its own for the field's response): 75 s on 16 vCPUs (AMD EPYC).", "pydefect, finite-size charge corrections, 8 runs: 2 to 3 s each on 4 vCPUs (AMD EPYC), summing to 20 s.", "Its runs, timed or not, include those on the perfect crystal, and the semilocal search for the defect's structures."]}}